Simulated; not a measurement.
{"material": "amorphous Al₅₅B₄₅ oxynitride with 10% N", "family": "silicate glasses and oxynitrides", "design": {"base": "Al", "second": "B", "second_percent": 45, "third": null, "third_percent": 0, "fourth": null, "fourth_percent": 0, "nitrogen": 10}, "nominal_atomic_percent": {"Al": 22.65, "B": 18.53, "N": 5.88, "O": 52.94}, "method": "One cell of this glass, which learned potentials quenched from the melt and DFT then relaxed. One cell's values scatter about the glass's. Springs kept the hot anions from pairing. So fast a quench leaves more disorder than a real glass has, and the composition may really crystallise or unmix. VASP then calculated the cells in r²SCAN+rVV10 at one k-point, without spin. A cell counts as relaxed if no force is over 0.15 eV/Å. A learned potential proposes how the ions follow a strain or a field, and directions in which it slides are pinned. That can leave one cell's modulus a fifth too high. The moduli are Voigt's averages, an upper bound. Neighbours are counted within 1.32 times the cation's usual distance to its three nearest anions, and their means are over the cations. The mean bond length averages each kind of bond's median. The formation energy is from the elements' crystals and molecules, whose runs had their own cutoff and k-meshes, with no correction. The electrons' responses are plain r²SCAN's. The spectrum is of independent electrons on a finer mesh, with the empty bands raised by HSE06's shift. Tauc's line is fitted where α is 30,000 to 200,000 per cm, and no gap is given where it ends well below the cells' lowest transitions. The index is at 633 nm, from ε∞ in a finite field, with that spectrum's dispersion.", "check_against_measurements": {"summary": "Against measurements on dense films and bulk glasses of oxides and oxynitrides, this method's mean error, and its root-mean-square error in a change, were: density 1% low and 5% (45 cases); Young's modulus 18% low and 21% (29 cases); index 1% high and 3% (34 cases); dielectric constant κ 3% low and 37% (76 cases); Tauc gap 13% low and 23% (31 cases, and 1 with no value). Over amorphous materials of all sorts, they were 1% high and 2% for 50 bond lengths, and 1% high and 13% for 53 coordination numbers. No formation energy or thermal conductivity was compared.", "properties": {"density": {"bar": "met", "least_change_taken_as_resolved": "12%"}, "Young's modulus": {"bar": "missed, with an error in a change of 21% (23% among films), against a bar of 11% and 64% for predicting no change", "least_change_taken_as_resolved": "26%"}, "refractive index": {"bar": "missed, with an error in a change of 4.1% among films, against a bar of 3.5% and 19% for predicting no change", "least_change_taken_as_resolved": "7%"}, "dielectric constant κ": {"bar": "missed, with an error in a change of 37% (45% among films), against a bar of 15% and 90% for predicting no change", "least_change_taken_as_resolved": "57%"}, "Tauc gap": {"bar": "missed, with an error in a change of 23%, against a bar of 9% and 39% for predicting no change", "least_change_taken_as_resolved": "26%"}, "mean bond length": {"bar": "missed, with an error in a change of 2.7% among films, against a bar of 2% and 22% for predicting no change", "least_change_taken_as_resolved": "4%"}, "mean coordination number": {"bar": "missed, with an error in a change of 13% (15% among films), against a bar of 10% and 69% for predicting no change", "least_change_taken_as_resolved": "17%"}}}, "atoms_in_the_cell": {"Al": 23, "B": 19, "N": 6, "O": 54}, "density_g_per_cm3": 2.851, "youngs_modulus_gpa": 139.606, "mean_coordination": 4.095, "mean_bond_length_angstrom": 1.692, "formation_energy_ev_per_atom": -2.705, "bulk_modulus_gpa": 106.914, "shear_modulus_gpa": 54.433, "failures": [], "structure_from_the_learned_potential": {"cubic_cell_side_angstrom": 10.12, "positions_angstrom": {"Al": [[6.714, 2.564, 8.483], [2.983, 7.257, 2.049], [3.943, 6.837, 8.949], [8.203, 5.888, 5.217], [5.371, 3.071, 3.33], [0.167, 9.222, 2.576], [4.296, 8.913, 6.784], [3.676, 4.642, 1.568], [3.185, 2.114, 9.606], [0.096, 3.312, 5.197], [5.204, 5.632, 6.172], [6.279, 8.979, 8.717], [1.828, 5.37, 6.824], [9.926, 1.872, 8.132], [3.7, 0.579, 2.383], [6.868, 5.92, 8.311], [2.583, 4.2, 4.13], [7.636, 2.708, 5.845], [1.004, 6.444, 3.804], [6.932, 4.032, 0.72], [9.757, 1.761, 1.395], [8.594, 6.616, 2.22], [5.873, 5.648, 3.209]], "B": [[8.975, 0.408, 5.246], [9.746, 9.155, 8.09], [4.578, 2.408, 7.05], [9.039, 8.182, 4.541], [4.976, 8.35, 2.774], [1.414, 3.315, 0.186], [1.618, 1.506, 3.601], [3.496, 1.035, 5.262], [7.775, 1.895, 3.283], [9.016, 10.099, 10.007], [6.379, 0.184, 2.577], [2.248, 2.897, 6.824], [9.695, 4.568, 1.622], [8.247, 7.644, 9.609], [6.447, 0.968, 0.167], [1.8, 8.032, 7.526], [7.245, 9.066, 6.027], [3.334, 6.799, 5.299], [9.864, 6.646, 7.957]], "N": [[0.33, 3.505, 1.027], [2.789, 0.845, 4.008], [8.598, 9.072, 9.059], [3.386, 2.265, 6.147], [0.381, 7.947, 7.829], [5.575, 4.427, 1.868]], "O": [[5.023, 5.805, 7.994], [6.046, 9.014, 3.137], [2.761, 3.721, 0.317], [5.924, 2.699, 6.751], [8.391, 4.869, 1.243], [1.301, 2.806, 3.964], [4.493, 7.373, 5.758], [5.456, 4.674, 4.603], [9.558, 9.948, 1.126], [8.947, 8.166, 3.107], [1.37, 2.306, 9.298], [6.918, 2.591, 4.161], [4.437, 0.181, 5.713], [10.064, 5.535, 2.567], [8.288, 2.484, 7.554], [8.716, 7.409, 0.732], [1.346, 7.875, 2.481], [2.521, 9.038, 7.075], [0.041, 0.221, 7.633], [4.765, 7.0, 2.938], [4.451, 2.299, 8.416], [2.5, 6.783, 7.813], [8.561, 2.55, 2.43], [4.531, 8.503, 8.611], [7.809, 8.063, 5.314], [8.625, 6.6, 8.566], [0.879, 2.582, 6.689], [9.736, 9.493, 4.761], [2.259, 7.331, 4.783], [6.749, 7.422, 9.426], [6.888, 4.32, 9.087], [0.771, 0.898, 2.674], [7.622, 0.557, 3.147], [6.619, 2.322, 0.278], [9.096, 1.364, 9.761], [6.972, 5.818, 6.508], [3.854, 8.895, 2.166], [7.78, 0.202, 5.923], [6.46, 0.001, 1.084], [3.54, 6.382, 0.544], [5.314, 1.239, 2.783], [0.215, 5.505, 7.467], [6.259, 8.847, 6.932], [9.175, 1.754, 5.076], [2.573, 5.556, 2.818], [3.313, 1.061, 0.787], [1.156, 4.871, 5.077], [7.504, 6.081, 3.538], [8.673, 4.163, 5.372], [6.361, 0.64, 8.946], [3.643, 3.338, 3.037], [2.541, 3.97, 7.58], [3.386, 5.398, 5.609], [9.709, 6.918, 4.905]]}}, "structure_relaxed_by_dft": {"cubic_cell_side_angstrom": 10.109, "positions_angstrom": {"Al": [[6.696, 2.564, 8.477], [2.963, 7.254, 2.04], [3.917, 6.829, 8.933], [8.192, 5.894, 5.219], [5.369, 3.065, 3.326], [0.155, 9.225, 2.588], [4.293, 8.898, 6.76], [3.672, 4.634, 1.582], [3.19, 2.116, 9.603], [0.094, 3.318, 5.191], [5.198, 5.611, 6.164], [6.24, 8.972, 8.716], [1.824, 5.368, 6.817], [9.922, 1.883, 8.115], [3.698, 0.57, 2.388], [6.851, 5.919, 8.304], [2.579, 4.204, 4.132], [7.626, 2.725, 5.845], [1.003, 6.432, 3.798], [6.921, 4.03, 0.716], [9.756, 1.756, 1.387], [8.588, 6.6, 2.211], [5.877, 5.636, 3.206]], "B": [[8.978, 0.412, 5.249], [9.731, 9.158, 8.067], [4.573, 2.401, 7.043], [9.031, 8.171, 4.533], [4.97, 8.329, 2.789], [1.419, 3.319, 0.179], [1.627, 1.503, 3.602], [3.49, 1.023, 5.264], [7.787, 1.897, 3.294], [9.012, 10.084, 9.998], [6.38, 0.177, 2.593], [2.249, 2.895, 6.825], [9.689, 4.554, 1.622], [8.242, 7.644, 9.595], [6.444, 0.966, 0.181], [1.784, 8.039, 7.491], [7.236, 9.053, 6.03], [3.337, 6.785, 5.278], [9.846, 6.642, 7.94]], "N": [[0.338, 3.504, 1.016], [2.785, 0.823, 4.011], [8.596, 9.067, 9.049], [3.376, 2.246, 6.159], [0.37, 7.945, 7.797], [5.565, 4.424, 1.863]], "O": [[5.007, 5.803, 7.982], [6.035, 9.002, 3.163], [2.774, 3.72, 0.318], [5.918, 2.708, 6.74], [8.381, 4.858, 1.244], [1.307, 2.803, 3.972], [4.498, 7.355, 5.745], [5.462, 4.662, 4.6], [9.517, 9.936, 1.145], [8.927, 8.151, 3.1], [1.382, 2.302, 9.277], [6.913, 2.592, 4.161], [4.449, 0.176, 5.706], [10.057, 5.528, 2.567], [8.274, 2.489, 7.553], [8.708, 7.391, 0.727], [1.334, 7.872, 2.476], [2.512, 9.037, 7.03], [0.035, 0.234, 7.595], [4.757, 6.977, 2.943], [4.461, 2.301, 8.416], [2.489, 6.785, 7.787], [8.577, 2.55, 2.438], [4.499, 8.495, 8.592], [7.805, 8.044, 5.319], [8.602, 6.601, 8.544], [0.872, 2.599, 6.683], [9.735, 9.491, 4.738], [2.264, 7.322, 4.761], [6.73, 7.422, 9.422], [6.867, 4.317, 9.075], [0.786, 0.901, 2.658], [7.626, 0.557, 3.153], [6.629, 2.32, 0.287], [9.119, 1.362, 9.744], [6.961, 5.811, 6.504], [3.855, 8.879, 2.165], [7.778, 0.199, 5.923], [6.459, 10.101, 1.094], [3.517, 6.386, 0.535], [5.309, 1.239, 2.792], [0.21, 5.496, 7.458], [6.251, 8.831, 6.936], [9.162, 1.761, 5.071], [2.562, 5.551, 2.81], [3.331, 1.058, 0.791], [1.153, 4.878, 5.071], [7.503, 6.069, 3.535], [8.664, 4.17, 5.365], [6.352, 0.638, 8.945], [3.64, 3.339, 3.047], [2.546, 3.978, 7.572], [3.385, 5.379, 5.59], [9.706, 6.909, 4.897]]}}, "run_times": ["melt and quench on the learned potential PET-MAD-S 1.6 (with VASP's single points, to correct its pressure), 6 runs (102 atoms): 5,255 to 8,296 s each on 4 vCPUs (AMD EPYC).", "r²SCAN+rVV10 relaxation in VASP, 6 runs (102 atoms): 294 to 327 s each on 16 vCPUs (AMD EPYC).", "r²SCAN response to a field in VASP, 4 runs (102 atoms): 407 to 855 s each on 16 vCPUs (AMD EPYC, Intel Xeon).", "r²SCAN+rVV10 force constants in VASP, 4 runs (102 atoms): 487 to 730 s each on 16 vCPUs (AMD EPYC).", "r²SCAN+rVV10 elastic constants in VASP, 6 runs (102 atoms): 530 to 1,111 s each on 16 vCPUs (AMD EPYC, Intel Xeon).", "HSE06 levels in VASP, 4 runs (102 atoms): 68 to 129 s each on 16 vCPUs (AMD EPYC, Intel Xeon).", "r²SCAN optical spectrum in VASP, 4 runs (102 atoms): 299 to 766 s each on 16 vCPUs (AMD EPYC, Intel Xeon)."]}